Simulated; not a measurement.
{"formula": "Ba2TiO4", "space_group": "P2_1/c", "property": "point defect", "of": {"defect": "interstitial H"}, "method": {"name": "r²SCAN supercell at one k-point, searched from several starting structures in PBEsol, relaxed in VASP, given its energies by single points in our DFT code, corrected for its size, and set against HSE06's band edges, with VASP's changes of energy in a larger supercell of 112 atoms", "program": "VASP 6.6.1 for the supercells' structures, with our DFT code for their energies, our DFT code for the band edges and the permittivity, and pydefect 0.10.1 for the correction", "known_error": "Hydrogen's levels were 0.07 eV from measured ones on average in eight semiconductors, though in wide gaps it came out deep where a shallow state is also seen; formation energies were 0.5 eV off for Schottky and Frenkel pairs, nearly all in halides, and a like calculation of neutral oxygen vacancies was 0.8 eV off; those tests had no larger supercell. All those tests but the oxygen vacancies' had VASP's energies for the supercells, and not our DFT code's. The cells weren't relaxed again in our DFT code, which would usually change the energies only slightly."}, "notes": ["Charges from +1 to −1 were calculated, in a supercell of 56 atoms whose images lie 9.8 Å apart. There, at one mean-value k-point, away from Γ, VASP relaxed 35 defect structures with PBEsol, and then, with r²SCAN, the best at each charge that the defect held. A relaxation stops, often at its first step in the second functional, once it is predicted to gain under 4 meV more in the first or 8 meV in the second, and that gain is counted. One that runs out of steps may have up to 50 meV left. The size correction (after Kumagai and Oba) uses a static permittivity of 13.0 to 16.5 by axis.", "Only its likeliest places were calculated, so a lower one may have been missed. Only the nearest neighbours are listed, so longer bonds may be left out. In such a compound of Ti, HSE06's gap may be too wide as well as too narrow, and the levels' depths err with it. The edges' error also passes into the formation energies of charged states, and of those with a shallow or localised carrier.", "The remaining notes are on the crystal's structure and ground state.", "In a wide-gap oxide of Ti, V, Nb, Ta, Mo or W, the gap in r²SCAN is typically 0 to 15% below the measured edge of absorption, by our tests."], "values": {"host_band_gap_eV": 5.74, "stable_charges": [1, -1], "transition_levels": [{"charges": "+1/-1", "above_valence_band_eV": 3.82, "below_conduction_band_eV": 1.92}], "formation_energy_with_fermi_level_at_valence_band_top_eV": {"+1": -2.23, "-1": 5.41}, "formation_energy_with_fermi_level_in_mid_gap_eV": 0.64, "growth_for_these_energies": {"favours_the_defect": "most", "chemical_potentials_from_elements_at_0_K_eV": {"H": -0.71}, "in_equilibrium_with": ["H₂ gas at 1000 K and 1 bar"]}}, "structure": {"cell": {"a": 6.148, "b": 7.682, "c": 11.873, "beta": 117.45}, "sites": [["Ba", "4e", 0.0251, -0.0011, 0.3007], ["Ba", "4e", 0.3069, 0.1594, 0.0743], ["Ti", "4e", 0.3434, 0.72, 0.0828], ["O", "4e", 0.1424, 0.6755, 0.6375], ["O", "4e", 0.2591, 0.6813, 0.4281], ["O", "4e", 0.2791, 0.0091, 0.5655], ["O", "4e", 0.3336, 0.2397, 0.8116]], "relaxed_in": "r²SCAN", "starting_structure": "a measured one from the Crystallography Open Database"}, "ground_state": {"method": "r²SCAN", "program": "our DFT code", "energy_above_hull_meV_per_atom": 0, "magnetic_order": "none"}, "notes_on_the_results": {"notes": ["Aligned by the mean electrostatic potential, HSE06's valence-band top lies 0.70 eV below r²SCAN's, and its conduction-band bottom 0.29 eV above r²SCAN's, whose gap is 4.75 eV with the supercell's settings. Unless it is said below, a deep level stays put while those edges move, so its depth changes by that edge's shift.", "The formation energies and levels are from single points in our DFT code with r²SCAN, at the same k-point, on the structures that VASP relaxed: the perfect cell's and the defect's at charges of +1, 0 and −1. The elements' energies are our DFT code's too, as the chemical potentials are. The structures, the spins, the orbitals that decide which states count and the changes in the larger supercell are VASP's. So are r²SCAN's own gap and band edges above.", "With r²SCAN, VASP also relaxed the states that are stable or nearly so in a larger supercell, of 112 atoms whose images lie 13.1 Å apart, and corrected them likewise. That changed their energies by −0.05 eV at +1, 0.00 eV at 0 and −0.02 eV at −1. The results include those changes, while the structures and any other state's energy are the first cell's. Counting from the valence-band top, the first cell alone gave (+1/−1) at 3.80 eV.", "The level (+1/−1) takes more than one electron at once (negative U), and there the charge 0 lies 1.13 eV higher.", "At a charge of +1, it has 2 O at 1.14 to 1.32 Å. At a charge of −1, it has 1 Ti at 1.86 Å and 2 Ba at 2.33 to 2.49 Å.", "With the Fermi level at the valence-band top, the formation energy is 2.71 eV at a charge of 0. By these runs that charge is never stable.", "H₂ is taken as no richer than at 1000 K and 1 bar, and all else is at 0 K. Steam and hydrogen's other gaseous compounds are counted only as solids at 0 K, so in a crystal that hydrogen reduces easily the true formation energy is higher. With the Fermi level less than 2.23 eV above the valence-band top, or less than 0.33 eV below the conduction-band bottom, its energy is below zero, so it would form until it had pushed the Fermi level back."]}, "run_times": {"this_property": ["Our DFT code, r²SCAN single point, 5 runs: from 14 s (28 atoms, 24 k-points) to 34 s (56 atoms, 1 k-point) on 4 vCPUs, summing to 2.2 min.", "Our DFT code, HSE06 single point with band energies (28 atoms, 12 k-points, bands at 7 k-points): 4.8 min on 16 vCPUs (AMD EPYC).", "Our DFT code, r²SCAN single point with band energies (28 atoms, 40 k-points, bands at 4 k-points): 10 s on 16 vCPUs (AMD EPYC).", "Our DFT code, r²SCAN DFPT Γ-point phonons, permittivity and Born charges with their ground state (28 atoms, 24 k-points, further k-points of its own for the field's response): 1.8 min on 16 vCPUs (AMD EPYC).", "pydefect, finite-size charge corrections, 35 runs: 2 to 4 s each on 4 vCPUs, summing to 80 s.", "Its runs, timed or not, include those on the perfect crystal, and any on an element, but not those behind its hull of competing phases."]}}